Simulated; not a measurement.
{"formula": "Cd2AuPuO6", "space_group": "C2/m", "property": "magnetic ground state among collinear orders", "method": {"name": "r²SCAN+U (U = 1 eV on Pu)", "program": "dft", "known_error": "Our tests don't give its error for the magnetic order of a compound of Np or Pu, and it can choose the wrong order, or give one to a crystal that really has none."}, "notes": ["The moments are spins alone, and a site's is that within a sphere whose radius is about 0.4 of its atom's shortest bond.", "A label such as O1 counts that element's sites, in the structure's order.", "The values with spin–orbit coupling rest on a further run, with no atom moved and the spins started along c. All the others leave it out. A small change in an actinide's spin doesn't show that the coupling matters little.", "The moments on plutonium are the spins alone, without the orbital moment, which opposes the spin and is usually as large or larger. The real moments on plutonium, and their order, may be quite different, or they may vanish."], "caution": "Some of these results are doubtful; see the notes after them.", "values": {"magnetic_order": "ferromagnetic", "kind_of_order_is_decided_in_this_method": false, "net_moment_μB_per_formula_unit": 3.0, "magnetisation_T": 0.24, "site_moments_μB": {"Pu": 2.62, "O1": -0.15}, "with_spin_orbit": {"sizes_of_spin_moments_μB": {"Pu": 2.46, "O": {"from": 0.01, "to": 0.13}}, "net_spin_moment_μB_per_formula_unit": 2.87}, "without_it_on_the_same_k_points": {"sizes_of_spin_moments_μB": {"Pu": 2.62, "O": {"from": 0.01, "to": 0.15}}, "net_spin_moment_μB_per_formula_unit": 3.0}, "list_of_orders": [{"order": "parallel spins", "energy_meV_per_magnetic_atom": 0}, {"order": "spins opposed in none of the Pu–Pu pairs at 5.34 Å, all at 5.67 Å and half at 6.11 Å", "energy_meV_per_magnetic_atom": 0.3}, {"order": "spins opposed in none of the Pu–Pu pairs at 5.34 Å, none at 5.67 Å and all at 6.11 Å", "energy_meV_per_magnetic_atom": 0.5}, {"order": "spins opposed in all of the Pu–Pu pairs at 5.34 Å, all at 5.67 Å and half at 6.11 Å", "energy_meV_per_magnetic_atom": 0.8}]}, "structure": {"cell": {"a": 10.826, "b": 5.668, "c": 5.336, "beta": 114.78}, "sites": [["Cd", "4i", 0.2565, 0, 0.8297], ["Au", "2a", 0, 0, 0], ["Pu", "2d", 0, 0.5, 0.5], ["O", "4i", 0.3255, 0, 0.499], ["O", "8j", 0.0947, 0.2359, 0.865]], "relaxed_in": "r²SCAN+U (U = 1 eV on Pu)", "starting_structure": "a calculated one from the Alexandria database"}, "ground_state": {"method": "r²SCAN+U", "program": "dft", "energy_above_hull_meV_per_atom": 42}, "notes_on_the_results": {"notes": ["By their coarse meshes of k-points, the list's energies can be several meV off.", "The lowest orders that were compared lie within 1 meV per magnetic atom of each other, so in this method the crystal would order only below about 10 K, if at all, unless other pairs of spins couple more strongly.", "The magnetic order is undecided, since the lowest states are too close to rank with confidence. One of them has opposed spins and no net moment, and the values are for another.", "This is the lowest state found from eight collinear starts. The list's distances and energies, per Pu, are from rougher runs with fewer k-points, on the structure relaxed from parallel spins. With the full k-points, and relaxed only where that promised a gain, the best other state lies 0.3 meV per Pu higher. The gap depends on the order: in r²SCAN+U and on the same k-points, another state, with opposed spins and no net moment, has a gap that is 0.28 eV wider. In the rougher runs, an opposed order at +1.2 meV per Pu has a gap in r²SCAN+U that is 0.36 eV wider than parallel spins'. The list leaves out further states, from +0.9 up.", "The electrons with a U may settle in several states, and this is the lowest that a search found in this cell."]}}